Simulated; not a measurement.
{"formula": "PIO4", "space_group": "C2/c", "property": "relaxed structure and formation energy", "method": {"name": "r²SCAN", "program": "dft", "known_error": "On oxides and halides in our tests, it missed measured formation enthalpies by 0.07 eV per atom and volumes by 1% on average. Its competing phases and elements may have used any of our builds. Put on one zero, their energies agreed within 0.13 meV per atom in nine of ten, but about one magnetic run in fifty ended in another state."}, "notes": ["The values with spin–orbit coupling rest on a further run, with no atom moved. All the others leave it out.", "The hull is built from a list of measured and predicted phases of these elements, in the same method. Most of those were relaxed by a learned potential and then loosely by DFT, which in a few left the potential's cell as it was.", "A label such as O1 counts that element's sites, in the structure's order.", "The gap in r²SCAN is typically 20 to 30% too narrow, by our tests."], "caution": "Some of these results are doubtful; see the notes after them.", "structure": {"cell": {"a": 8.704, "b": 4.7, "c": 8.742, "beta": 91.79}, "sites": [["P", "4e", 0, 0.0509, 0.25], ["I", "4c", 0.25, 0.25, 0], ["O", "8f", 0.0365, 0.2432, 0.1121], ["O", "8f", 0.1411, 0.137, 0.7873]], "relaxed_in": "r²SCAN", "before_relaxation": {"source": "a guess, made by putting other elements into another crystal's structure, and relaxing or resizing it with learned potentials", "space_group": "C2/c", "cell": {"a": 8.149, "b": 6.005, "c": 8.335, "beta": 96.9}, "sites": [["P", "4e", 0, 0.071, 0.25], ["I", "4c", 0.25, 0.25, 0], ["O", "8f", 0.0223, 0.2189, 0.1023], ["O", "8f", 0.157, 0.0725, 0.7858]]}}, "values": {"formation_energy_eV_per_atom": -1.376, "energy_above_hull_meV_per_atom": 0, "cohesive_energy_eV_per_atom": 4.04, "band_gap_eV": 3.05, "gap_is_direct": false, "least_direct_gap_eV": 3.1, "density_g_per_cm3": 4.12, "volume_Å3_per_atom": 14.9, "magnetic_order": "none", "formation_energy_with_spin_orbit_eV_per_atom": -1.377, "band_gap_with_spin_orbit_eV": 3.03, "least_direct_gap_with_spin_orbit_eV": 3.08, "dimensions_of_bonding": 3, "is_polar": false, "nearest_neighbours_Å": {"P–O": 1.54, "I–O": 2.13}, "neighbours": {"P": "4 O (2 at 1.54 and 2 at 1.55 Å)", "I": "4 O at 2.13 Å [IO₄ square]", "O1": "1 P at 1.55 Å and 1 I at 2.13 Å (P–O–I 125°)", "O2": "1 P at 1.54 Å and 1 I at 2.13 Å (P–O–I 131°)"}, "lowest_mixture_of_other_formulas": [{"formula": "P2I2O9", "space_group": "Cc", "share_of_atoms": 0.812, "formation_energy_eV_per_atom": -1.267, "structure_is_by_analogy": true}, {"formula": "P2O5", "space_group": "Pnma", "share_of_atoms": 0.146, "formation_energy_eV_per_atom": -2.118, "structure_is_from": "the Materials Project"}, {"formula": "I2", "share_of_atoms": 0.042}], "energy_above_that_mixture_meV_per_atom": -38}, "notes_on_the_results": {"notes": ["DFT reaches this structure both by itself and after a learned potential has taken the relaxation's first steps. No distortion of lower symmetry was looked for, except any that an order of spins or orbitals brings, so the crystal may be unstable against one.", "The crystal's relaxation moved far from the starting structure.", "Through its 4 O, P shares corners with 4 I. Through its 4 O, I shares corners with 4 P.", "The formation energy is relative to black P (measured enthalpies usually start from red P or else from white P, which lies higher), solid I₂ and O₂ molecules.", "Another structure of this formula, one built by analogy with a form of AuPO₄, in space group C2/c too but 13% larger in volume, lies 6 meV per atom above the crystal.", "No moments survive from a start with parallel spins.", "The band gap is indirect, from a point near k = (0.67, 0, 0.42) to the zone-boundary point k = (1, 0, 0). The least direct gap lies at the zone-boundary point k = (1, 0, 0). Here k is in the reciprocal axes of the conventional cell."]}, "run_times": {"relaxation_and_ground_state": ["The learned potential PET-MAD, first guess at the structure, which DFT may not use (12 atoms): 12 s on 4 vCPUs (Intel Xeon).", "r²SCAN single point, 4 runs (12 atoms): from 7 s (50 k-points) to 28 s (243 k-points) on 4 vCPUs, summing to 57 s.", "r²SCAN relaxation, 5 runs (12 atoms): from 7 s (48 k-points, 2 steps) to 38 s (48 k-points, 10 steps) on 4 vCPUs, summing to 83 s.", "r²SCAN single point with band energies (12 atoms, 48 k-points, bands at 123 k-points): 9 s on 16 vCPUs (Intel Xeon).", "r²SCAN single point with band energies (12 atoms, 48 k-points, bands at 35 k-points): 9 s on 4 vCPUs (AMD EPYC).", "r²SCAN+SOC single point with band energies (12 atoms, 50 k-points, bands at 13 k-points): 5 s on 16 vCPUs (AMD EPYC).", "Together these used 14 vCPU-minutes."]}}